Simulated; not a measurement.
{"formula": "SrGeO3", "space_group": "Pm-3m", "property": "relaxed structure and ground state", "method": {"name": "LDA", "program": "dft", "in_general": "The crystal is relaxed with density functional theory in a plane-wave PAW code, using LDA, the local density approximation, with spin. DFT starts from a learned potential's guess (PET-MAD or PET-OMat) where that lies near the starting structure, and from the starting structure too where the guess goes far. A few collinear magnetic orders are tried wherever a moment survives, and the relaxation keeps the starting symmetry unless such an order lowers it. All this is at 0 K, for perfectly ordered crystals, without zero-point energy, spin–orbit coupling, a Hubbard U or long-range dispersion forces.", "caveats": ["Its PAW files were made for PBE, and in tests two programs' LDA formation energies typically differed by 0.01 eV per atom, and by 0.02 in oxides."]}, "values": {"volume_Å3_per_atom": 10.66, "density_g_per_cm3": 6.49, "formation_energy_eV_per_atom": -2.61, "band_gap_eV": 0.55, "least_direct_gap_eV": 1.33, "magnetic_order": "none"}, "structure": {"cell": {"a": 3.763}, "sites": [["Sr", "1a", 0, 0, 0], ["Ge", "1b", 0.5, 0.5, 0.5], ["O", "3c", 0, 0.5, 0.5]], "relaxed_in": "LDA", "starting_structure": "a measured one from the Crystallography Open Database", "before_relaxation": {"space_group": "Pm-3m", "cell": {"a": 3.797}, "sites": [["Sr", "1a", 0, 0, 0], ["Ge", "1b", 0.5, 0.5, 0.5], ["O", "3c", 0, 0.5, 0.5]]}}, "measured": ["Measured at 298 K: a = 3.797 Å (Nakatsuka et al., Journal of Mineralogical and Petrological Sciences 113, 280, 2018; COD 1551299). That crystal was made under high pressure. The relaxed volume is 2.7% smaller."], "notes_on_the_results": {"notes": ["Relaxed SrGeO₃: space group Pm-3m, 5 atoms in the primitive cell, 10.66 Å³ per atom, 6.49 g/cm³", "Neighbours: Sr has 12 O at 2.66 Å [SrO₁₂ cuboctahedron]. Ge has 6 O at 1.88 Å [GeO₆ octahedron]. O has 2 Ge at 1.88 Å (180° apart) and 4 Sr at 2.66 Å. The shortest Sr–Ge distance is 3.26 Å, Sr–Sr 3.76 Å and Ge–Ge 3.76 Å.", "Formation energy: −2.610 eV per atom, from fcc Sr (space group Fm-3m), Ge (space group Fd-3m) and O₂ molecules.", "Magnetism: no moments survive from a start with parallel spins.", "Band gap (LDA): 0.55 eV, indirect, from R to Γ. The least direct gap is 1.33 eV, at Γ."]}, "run_times": {"this_calculation": ["The learned potential PET-MAD, first guess at the structure, which DFT may not use (5 atoms): 11 s on 4 vCPUs (Intel Xeon).", "LDA single point, 2 runs (5 atoms): 3 s (686 k-points) and 4 s (256 k-points, spin-polarised) on 4 vCPUs (AMD EPYC).", "LDA relaxation (5 atoms, 500 k-points, 5 steps): 5 s on 4 vCPUs (AMD EPYC).", "LDA single point with band energies, 2 runs (5 atoms, 500 k-points): 3 s (bands at 4 k-points) and 5 s (bands at 85 k-points) on 4 vCPUs (AMD EPYC).", "Together these used 2.1 vCPU-minutes."]}}